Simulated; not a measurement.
{"formula": "LaCu", "space_group": "Pnma", "property": "optical response and colour of a metal", "method": {"name": "r²SCAN", "program": "dft", "known_error": "In our tests on 21 metals, its reflectance near 633 nm missed the measured one by 4 percentage points in the median, but by 19 to 28 in copper, TiN and AuAl₂, and in an earlier test by 38 in VN."}, "notes": ["The spectrum is that of independent particles, without local fields or spin–orbit coupling. The free electrons' damping isn't calculated, but taken as 0.1 eV. The transitions between bands are smeared by 0.1 eV, and their lifetimes, which would smooth peaks and dips, are left out.", "A reflectance is a flat surface's at normal incidence, and the colour is that of its mirror reflection in daylight. They and ε are means over polarisations. The film is free-standing and has that mean ε, and the sunlight is AM1.5G. The sphere is far smaller than the wavelength, and a value for a range is a mean over photon energy.", "r²SCAN puts the filled d bands of Cu too high, so any transitions from them begin too low, in a true metal by some tenths of an eV. r²SCAN misplaces the f levels of La, so the transitions from or to them are unreliable.", "The lowest plasmon is taken as the first energy at which ε₁ rises through zero with an ε₂ under 2, or under 5 if that zero is sharp. The strongest peak of energy loss can lie far higher. Over 8 eV ε₁ often grazes zero, so the plasmon can be many eV wide, and another zero could have counted. Its energy hasn't been tested against measurement."], "structure": {"cell": {"a": 7.668, "b": 4.617, "c": 5.555}, "sites": [["La", "4c", 0.1749, 0.25, 0.0934], ["Cu", "4c", 0.0321, 0.25, 0.5961]], "relaxed_in": "r²SCAN", "starting_structure": "a calculated one from the Materials Project"}, "values": {"unscreened_plasma_energy_of_free_electrons_eV": 2.69, "least_unscreened_plasma_energy_over_polarisations_eV": 2.43, "polarisation_of_plasmon_and_onset": "along a", "lowest_plasmon_eV": 10.94, "interband_onset_eV": null, "reflectance_percent": {"450 nm": 49, "550 nm": 62, "633 nm": 64, "650 nm": 65}, "permittivity_at_633_nm": {"ε1": -9.6, "ε2": 16}, "interband_ε2": {"0.5 eV": 66, "0.75 eV": 55, "1 eV": 47, "1.25 eV": 43, "1.5 eV": 35, "2 eV": 16, "3 eV": 8.4, "5 eV": 5.6}, "plasmonic_quality_−ε1/ε2_at_633_nm": 0.59, "colour_CIELAB": {"L*": 83, "a*": -3, "b*": 11, "C*": 12}, "sunlight_absorbed_by_an_opaque_piece_percent": 37, "daylight_through_a_10_nm_film_percent": 29, "width_of_hyperbolic_range_eV": 0.0, "absorption_of_a_small_sphere_in_water_um2_per_um3": {"400 to 700 nm": 23, "700 to 1350 nm": 4.0}, "mean_interband_ε2_from_800_to_2500_nm": 48}, "ground_state": {"method": "r²SCAN", "program": "dft", "energy_above_hull_meV_per_atom": 0, "magnetic_order": "none"}, "notes_on_the_results": {"notes": ["The free electrons' plasma energy is 2.69 eV (3.1 along a, 2.4 along b and 2.5 along c). The plasmon is given for light polarised along a, where the crystal conducts best. That polarisation's ε₁ first rises through zero at 0.58 eV, but with an ε₂ of 66 that is too damped to count as a plasmon. The lowest zero that is sharp, or has little loss, is the plasmon at 10.94 eV. By axis, the lowest plasmons are: none under 8 eV (a zero at 0.58 eV is too damped) along a, 6.46 eV (a zero at 2.90 eV is too damped) along b and none under 8 eV (a zero at 0.32 eV is too damped) along c.", "Up to 8 eV, the mean ε₂ of the transitions between bands has local peaks of 10 at 4.0 eV and 3.4 at 7.1 eV. For light polarised along a, the ε₂ of the transitions between bands is already over 1 at 0.3 eV, the lowest energy that is looked at, so no onset is given. A clear window, in which it stays under 1 just above the plasmon, is looked for only where the plasmon lies under 5 eV.", "At 633 nm, by axis, ε is −11 + 15i along a, −3.8 + 15i along b and −14 + 19i along c. Depending on the polarisation, it reflects 67% along a, 55% along b and 69% along c, a contrast of 15 points by the unrounded values.", "The absorption of a small sphere of it in water has no strong, clear peak between 0.5 and 5 eV, but rises to 96 μm² per μm³ by 5 eV. The sphere's plasmon needs ε₁ near −3.5 and a small ε₂.", "From 2.91 eV to 4.03 eV, ε₁ is negative for one polarisation and positive for another, and that is the widest of several such stretches. But to count as hyperbolic it has to be larger in size than ε₂ in both, and no such range is 0.05 eV wide. Within that stretch it comes nearest at 3.68 eV, where ε is −0.88 + 9.0i along a, 2.9 + 9.3i along b and −3.2 + 10i along c."]}, "run_times": {"this_property": ["r²SCAN single point with independent-particle optics (8 atoms, 320 k-points, 103 empty bands): 19 min on 4 vCPUs (AMD EPYC)."]}}